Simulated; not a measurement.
{"formula": "HfTi3Ru4", "space_group": "Pmmm", "property": "Mössbauer parameters", "of": {"nucleus": "99Ru"}, "method": {"name": "r²SCAN", "program": "dft", "known_error": "In our tests its isomer shifts missed 11 measured ones by 0.06 mm/s on average, of a range of 1.9."}, "notes": ["The parameters are for atoms at rest. Velocities are for the γ ray of 89.4 keV. The coupling is eQVzz, for the excited level's tabulated quadrupole moment Q of +231 mb (Stone, IAEA, INDC(NDS)-0833, 2021). A site's number counts its element's sites in the structure's order.", "The isomer shift is against Ru metal, from the density at the nucleus by a straight line that is fitted to the measured shifts of 11 sites. Four of those are complex ions, which we calculated in salts of our own choice. We haven't compared this nucleus's calculated couplings with measured ones.", "Spin–orbit coupling is left out, which can move the gradients at and beside Hf. In our tests it moved some heavy elements' by next to nothing, and Bi's in Bi₂Se₃ by over half.", "Where the asymmetry is near 1, the signs and Vzz's axis say little."], "structure": {"cell": {"a": 3.113, "b": 4.405, "c": 8.784}, "sites": [["Hf", "1a", 0, 0, 0], ["Ti", "1c", 0, 0, 0.5], ["Ti", "2r", 0, 0.5, 0.2556], ["Ru", "1f", 0.5, 0.5, 0], ["Ru", "1h", 0.5, 0.5, 0.5], ["Ru", "2s", 0.5, 0, 0.2581]], "relaxed_in": "r²SCAN", "starting_structure": "a calculated one from the Alexandria database"}, "values": {"sites": {"Ru1": {"isomer_shift_mm_per_s": -0.02, "quadrupole_coupling_mm_per_s": 0.21, "Vzz_1e21_V_per_m2": 2.75, "asymmetry": 0.1, "Vzz_axis": "along b"}, "Ru2": {"isomer_shift_mm_per_s": 0.0, "quadrupole_coupling_mm_per_s": 0.13, "Vzz_1e21_V_per_m2": 1.7, "asymmetry": 0.94, "Vzz_axis": "along a"}, "Ru3": {"isomer_shift_mm_per_s": -0.01, "quadrupole_coupling_mm_per_s": -0.07, "Vzz_1e21_V_per_m2": -0.88, "asymmetry": 0.94, "Vzz_axis": "along b"}}, "mean_isomer_shift_mm_per_s": -0.01}, "ground_state": {"method": "r²SCAN", "program": "dft", "energy_above_hull_meV_per_atom": 26, "magnetic_order": "none"}, "notes_on_the_results": {"notes": ["By Löwdin's projections, Ru1's d orbitals hold 7.43 electrons, and dxy + dx²−y² − (dxz + dyz)/2 − dz² is −0.02, with z along the axis of Vzz; Ru2's d orbitals hold 7.42 electrons, and dxy + dx²−y² − (dxz + dyz)/2 − dz² is +0.02, with z along the axis of Vzz; Ru3's d orbitals hold 7.42 electrons, and dxy + dx²−y² − (dxz + dyz)/2 − dz² is +0.01, with z along the axis of Vzz. These counts move charge from anions to cations, so they compare only between sites with like neighbours, and to about 0.03 electron. A positive imbalance makes Vzz more positive, but uneven p orbitals, which aren't counted, often outweigh it."]}, "run_times": {"this_property": ["r²SCAN single point with electric field gradients, 2 runs (8 atoms): 14 s (1,500 k-points) and 35 s (3,276 k-points) on 16 vCPUs (AMD EPYC).", "r²SCAN single point (8 atoms, 704 k-points): 35 s on 4 vCPUs (AMD EPYC).", "Together these used 15 vCPU-minutes."]}}